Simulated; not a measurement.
{"formula": "Y2Mn2O7", "space_group": "Fd-3m", "property": "barrier to an ion's migration", "of": {"ion": "O", "charge": -2, "mechanism": "vacancy", "path": "the easiest"}, "method": {"name": "HSE06 in a supercell, on paths from nudged elastic bands in the learned potential PET-OMat", "program": "The DFT code, with UPET 0.3.1 and ASE 3.30 for the paths", "known_error": "In our tests on 21 barriers of charged defects in insulators, nearly all of them vacancies, HSE06 missed the measured one by 0.16 eV on average and was too low in 17, where r²SCAN missed by 0.13 eV; none of those tests was on a magnet."}, "notes": ["The barrier is the least energy, above the lowest form of one isolated vacancy, at which the hops that were found join into an endless path. The energy to make the vacancy, its binding to other defects, and zero-point motion are left out.", "The potential's own figures and the size corrections come from structures that the learned potential PET-OMat relaxed and DFT didn't. The potential was trained on PBE, and has no notion of charge.", "Each energy has its own size correction, for the strain between the defect and its periodic copies, which the potential finds in a cell of 176 atoms. By a sum over point charges, the charge's interaction with its copies makes the barrier too high by about 0.5 eV divided by the static permittivity, which wasn't calculated.", "HSE06 samples the supercell's whole zone with one special k-point.", "An element's sites are numbered in the order in which the structure lists them.", "The search follows a limited number of forms and hops, and can miss a lower path.", "Fixed settings of the search for hops, unless a run says otherwise: BFGS relaxes the defect's forms to 0.015 eV/Å or for 150 steps, whichever comes first. Each hop is first relaxed halfway along, in up to 5 of the roomiest ways past the atoms in between. Only hops that may bear on a barrier, and a few more, get a band, by one of those ways. Another way gets one only if its middle lies below that band's top, so a lower way can be missed. A band starts with 5 to 9 images between its ends, and has springs of 1 eV/Å² and the improved tangent. FIRE moves it to 0.3 eV/Å or for 25 steps, and then, with its top image climbing and looser limits for the others, to 0.04 eV/Å or for 80 steps. A band that passes a resting place is split there. A top image that hasn't settled is then moved on its own, by BFGS. A hop is given up if its ends relax to other places, if over 0.12 eV/Å is left on its top image, or if an atom jumps over 2.2 Å between images. In a larger cell BFGS relaxes each form and saddle to 0.01 eV/Å or for 110 steps, with a saddle kept from moving along its unstable mode, or along its band if none is found. It counts as lost there if its fastest atom's distance to one of its 4 nearest neighbours changes by over 0.3 Å. Any band still running 120 minutes into the search is stopped, and so is any relaxation at 180 minutes.", "Fixed settings of the denser bands in PET-OMat: up to 12 hops that still have no saddle, and may decide the easiest path or the barrier that was asked for, get such bands from two starts, and keep the lower. Those have 7 to 35 images between their ends, whatever number the run has set, and springs of 5 eV/Å². FIRE moves them whole for up to 250 steps, and only then do their top images climb, by BFGS. They are given up 220 minutes into the search, and in this potential the search's other two limits on time are 180 minutes longer than usual.", "Fixed settings of DFT's correction of a hop: it takes up to 10 quasi-Newton steps, which start from the potential's force constants and move no atom over 0.2 Å. They end once the next is predicted to change the energy by under 0.02 eV, or 0.06 after the last that is allowed, and that change is added. A saddle whose first forces reach 0.15 eV/Å (rms) is also tested by a step off it, if any step is left. HSE06 takes its own such steps after the semilocal functional's, from that one's geometry and force constants wherever it has settled the cell.", "The remaining notes are on the crystal's structure and ground state.", "In our tests on oxides, the gap in r²SCAN with a U missed measured ones by 0.5 eV on average, and was about as often too wide as too narrow.", "r²SCAN+U can choose the wrong magnetic order, or give one to a crystal that really has none."], "caution": "Some of these results are doubtful; see the notes after them.", "values": {"barrier_eV": 0.84, "path_crosses_the_crystal": "in all three directions", "hops_calculated_in_DFT": [{"between": "O2 and O2", "length_Å": 2.56, "saddle_above_the_lowest_form_eV": 0.84}], "neighbours_of_the_moving_ion": {"at_the_limiting_saddle": "1 Mn at 1.72 Å and 1 Y at 2.19 Å", "nearest_other_atom_there": "O at 2.53 Å", "nearest_Mn_there_had_they_not_moved": "1.56 Å", "nearest_Mn_when_it_is_on_its_lattice_site": "2 at 1.92 Å"}, "size_correction_in_the_barrier_eV": -0.04, "by_the_learned_potential_alone": {"barrier_eV": 1.08, "energies_along_the_limiting_hop_without_size_correction_eV": [0.0, 0.35, 0.9, 1.12, 0.96, 0.41, 0.0], "limiting_hop_bows_by_Å": 0.1}}, "structure": {"origin_choice": 2, "cell": {"a": 9.915}, "sites": [["Y", "16c", 0, 0, 0], ["Mn", "16d", 0.5, 0.5, 0.5], ["O", "8a", 0.125, 0.125, 0.125], ["O", "48f", 0.4218, 0.125, 0.125]], "relaxed_in": "r²SCAN+U (U = 1.7 eV on Mn)", "starting_structure": "a measured one from the Crystallography Open Database"}, "ground_state": {"method": "r²SCAN+U", "program": "dft", "energy_above_hull_meV_per_atom": 0, "magnetic_order": "ferromagnetic"}, "notes_on_the_results": {"notes": ["The supercell has 88 atoms and repeats every 9.9 Å, with the crystal's lattice held. The vacancy is made by removing O²⁻, against a uniform background charge, so no polaron goes with it. The lattice is r²SCAN+U's, and HSE06's own could give another barrier. The potential has no notion of charge, so its own energies may be those of another charge.", "As the potential relaxes it, without DFT, the vacancy is lowest at O2. It is 2.27 eV higher at O1.", "For comparison, r²SCAN+U by the DFT code puts the limiting saddle 0.96 eV above the same form of the vacancy, with the same correction for the cell's size, where HSE06 has 0.84.", "The supercell's net moment is 48.0 μB with the vacancy at rest, and 48.0 at the saddle. Each was started from one pattern of spins, and other states of the spins or orbitals, which weren't searched, could shift the barrier.", "On the vacancy as r²SCAN+U had relaxed it, HSE06 found forces of 0.17 eV/Å (rms), and took 2 steps, which moved atoms by up to 0.04 Å. On the saddle as r²SCAN+U had relaxed it, HSE06 found forces of 0.16 eV/Å (rms), and took 1 step, which moved atoms by up to 0.03 Å.", "Of 4 candidate hops, the potential has a finished band for 2. With no correction for the cell's size, it has the limiting hop's top at 1.12 eV. The lowest hop that this calculation left to the potential is one from O2 to O2, of 2.85 Å along ⟨110⟩, with its top at 1.15 eV. Those with no finished band include one from O2 to O1, of 2.94 Å along ⟨100⟩, whose roughly relaxed middle lies at 3.02 eV.", "To the potential this lattice is squeezed, with a mean pressure of 6.1 GPa, which can shift its own values. PET-OMat learned the oxides and fluorides of Mn with a Hubbard U. PET-OMat takes no spins as input, and learned mostly from parallel ones.", "In the supercell the potential has 1.12 eV for the saddle that limits its own easiest path, and on the same structures, with no atom moved, a second potential, MACE-MPA-0, has 1.00 eV."]}, "run_times": {"this_property": ["PBEsol+U single point (22 atoms, 2×2×2 k-mesh, spin-polarised): 7 s on 4 vCPUs (AMD EPYC).", "HSE06 single point, 2 runs (22 atoms, 16 k-points, spin-polarised): 43 to 49 s each on 16 vCPUs.", "r²SCAN+U single point (22 atoms, 16 k-points, spin-polarised): 14 s on 4 vCPUs (AMD EPYC).", "The learned potential PET-OMat, relaxations and nudged elastic bands for a vacancy's hops, then single points of the smaller cell in MACE-MPA-0 (87 atoms, at least 2 paths, minima and saddles relaxed again with 175 atoms): 3.7 min on 16 vCPUs (AMD EPYC).", "The learned potential PET-OMat, finite-difference Hessian to precondition DFT's steps, 2 runs (87 atoms): 1.7 to 1.8 min each on 4 vCPUs (AMD EPYC).", "r²SCAN+U single point, 11 runs (87 atoms, 1 k-point, spin-polarised, charged cell): 36 to 90 s each on 4 vCPUs, summing to 14 min.", "HSE06 single point, 6 runs (87 atoms, 1 k-point, spin-polarised, charged cell): 2.9 to 5.0 min each on 16 vCPUs (Intel Xeon), summing to 22 min.", "Together these used 8.4 vCPU-hours."]}}